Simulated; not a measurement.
{"formula": "ErMoC2", "space_group": "Pnma", "property": "optical response and colour of a metal", "method": {"name": "r²SCAN", "program": "our DFT code", "known_error": "In our tests on 21 metals, its reflectance near 633 nm missed the measured one by 4 percentage points in the median, but by 19 to 28 in copper, TiN and AuAl₂, and in an earlier test by 38 in VN."}, "notes": ["The spectrum is that of independent particles, without local fields or spin–orbit coupling. The free electrons' damping isn't calculated, but taken as 0.1 eV. The transitions between bands are smeared by 0.1 eV, and their lifetimes, which would smooth peaks and dips, are left out.", "A reflectance is a flat surface's at normal incidence, and the colour is that of its mirror reflection in daylight. They and ε are means over polarisations. The film is free-standing and has that mean ε, and the sunlight is AM1.5G. The sphere is far smaller than the wavelength, and a value for a range is a mean over photon energy.", "The 4f electrons of Er are held in the core, so every transition from or to them is missing.", "The lowest plasmon is taken as the first energy at which ε₁ rises through zero with an ε₂ under 2, or under 5 if that zero is sharp. The strongest peak of energy loss can lie far higher. Over 8 eV ε₁ often grazes zero, so the plasmon can be many eV wide, and another zero could have counted. Its energy hasn't been tested against measurement.", "The remaining notes are on the crystal's structure and ground state.", "Er is calculated as trivalent, with its 4f electrons held in the core, so their moment and levels are left out. Its PAW file is pslibrary's, regenerated with an added f projector that was set by agreement with VASP."], "values": {"unscreened_plasma_energy_of_free_electrons_eV": 3.35, "least_unscreened_plasma_energy_over_polarisations_eV": 2.77, "polarisation_of_plasmon_and_onset": "along b", "lowest_plasmon_eV": 17.2, "interband_onset_eV": null, "reflectance_percent": {"450 nm": 47, "550 nm": 48, "633 nm": 50, "650 nm": 51}, "permittivity_at_633_nm": {"ε1": 4.1, "ε2": 20}, "interband_ε2": {"0.5 eV": 52, "0.75 eV": 33, "1 eV": 19, "1.25 eV": 14, "1.5 eV": 18, "2 eV": 20, "3 eV": 14, "5 eV": 9.2}, "colour_CIELAB": {"L*": 75, "a*": 2, "b*": 2, "C*": 3}, "sunlight_absorbed_by_an_opaque_piece_percent": 49, "daylight_through_a_10_nm_film_percent": 25, "width_of_hyperbolic_range_eV": 0.0, "absorption_of_a_small_sphere_in_water_um2_per_um3": {"400 to 700 nm": 14, "700 to 1350 nm": 5.8}, "mean_interband_ε2_from_800_to_2500_nm": 25}, "structure": {"cell": {"a": 5.665, "b": 3.349, "c": 10.711}, "sites": [["Er", "4c", 0.087, 0.25, 0.1376], ["Mo", "4c", 0.3994, 0.25, 0.8898], ["C", "4c", 0.1575, 0.25, 0.7529], ["C", "4c", 0.2264, 0.25, 0.4847]], "relaxed_in": "r²SCAN", "starting_structure": "a calculated one from the Materials Project"}, "ground_state": {"method": "r²SCAN", "program": "our DFT code", "energy_above_hull_meV_per_atom": 21, "magnetic_order_without_4f_moments": "none"}, "notes_on_the_results": {"notes": ["The free electrons' plasma energy is 3.35 eV (2.8 along a, 3.9 along b and 3.2 along c). The plasmon is given for light polarised along b, where the crystal conducts best. That polarisation's ε₁ first rises through zero at 1.11 eV, but with an ε₂ of 11 that is too damped to count as a plasmon. The lowest zero that is sharp, or has little loss, is the plasmon at 17.20 eV.", "Up to 8 eV, the mean ε₂ of the transitions between bands has a local peak of 24 at 1.7 eV. For light polarised along b, the ε₂ of the transitions between bands is already over 1 at 0.3 eV, the lowest energy that is looked at, so no onset is given. A clear window, in which it stays under 1 just above the plasmon, is looked for only where the plasmon lies under 5 eV.", "At 633 nm, depending on the polarisation, it reflects 48% along a, 48% along b and 55% along c, a contrast of 8 points by the unrounded values.", "Between 0.5 and 5 eV, a small sphere of it in water absorbs with its most prominent peak at 1.13 eV, where its cross-section for each volume is 7.1 μm² per μm³ and ε is 0.81 + 11i for the polarisation that absorbs most. By 5 eV that cross-section has risen further, to 46. The sphere's plasmon needs ε₁ near −3.5 and a small ε₂.", "From 5.37 eV to 7.95 eV, ε₁ is negative for one polarisation and positive for another, and that is the widest of several such stretches. But to count as hyperbolic it has to be larger in size than ε₂ in both, and no such range is 0.05 eV wide. Within that stretch it comes nearest at 5.82 eV, where ε is −0.07 + 8.4i along a, 1.3 + 6.4i along b and −1.5 + 7.4i along c."]}, "run_times": {"this_property": ["Our DFT code, r²SCAN single point with independent-particle optics (16 atoms, 300 k-points, 105 empty bands): 50 min on 4 vCPUs (AMD EPYC)."]}}